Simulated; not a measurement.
{"title": "H₂O replacing F on (*Ge)₂(*GeF)GeF, with a second H₂O as the proton's relay, on Ge(100)-(2×1), with one F on each dimer atom", "sort": "exchange of an end group", "process": "chemical etching, by neutral molecules or atoms in a vacuum, with no ions, light or solvent", "equation": "(*Ge)₂(*GeF)GeF + H₂O(g) + H₂O(g) → (*Ge)₂(*GeF)Ge(OH) + HF(g) + H₂O(g)", "notation": "A star marks an atom that is bound to the rest of the solid, a dot a dangling bond, and (g) one molecule or atom in the gas.", "surface": "Ge(100)-(2×1), with one F on each dimer atom. It was made from the H-ended face, with F in place of each H.", "molecules": ["H₂O, water"], "series": [{"series": "A molecule breaks one of a surface atom's bonds (the etchant: H₂O; the surface: Ge(100)-(2×1), with one F on each dimer atom; the site: 1; the bond: to F; the atom's end groups: F; the atom's bonds to the solid: 3)", "what_changes": "the proton's relay", "here": "H₂O"}, {"series": "A molecule breaks one of a surface atom's bonds (the etchant: H₂O; the proton's relay: H₂O; the atom's end groups: F; the atom's bonds to the solid: 3; the kind of bond: an end group's)", "what_changes": "the surface and its site", "here": "Ge(100)-(2×1), with one F on each dimer atom; site 1; (*Ge)₂(*GeF)GeF; bond to F"}, {"series": "A molecule breaks one of a surface atom's bonds (the etchant: H₂O; the proton's relay: H₂O; the surface: Ge(100)-(2×1), with one X on each dimer atom; the site: 1; the bond: to X; the atom's end groups: X; the atom's bonds to the solid: 3)", "what_changes": "the halogen X", "here": "F"}], "method": {"slab": "The slab was cut from the bulk crystal, with 7 atomic layers and an H-capped back. The lowest 2 layers and their H are held. For this record DFT relaxed all but the 32 held atoms of the slab's 80 (Ge₅₆H₁₆F₈), in a periodic cell of 11.31 by 11.31 Å at 90° (1.28 nm²) that is 27.5 Å high. The cell's sides and the held atoms' places were set beforehand, with our DFT code, another plane-wave PAW code.", "dft": "Plane-wave PAW DFT in VASP 6.6.1, with a cutoff of 500 eV, a 2×2 mesh of k-points shifted from Γ by 0.5 and 0.5 of a step, Gaussian smearing of 0.01 eV and a dipole correction. Each gas is one molecule in a box, at the same cutoff. The PAW datasets are VASP's F_GW_new, Ge_GW, Ge_d, H_GW and O_GW_new, whose projectors are applied in real space on slabs. Of an element's two, the one with the d shell as valence is for its atoms in the bonds that the search named, those that leave, those bound to N, O or F before the step, and a gas's. Structures were converged on r²SCAN+rVV10's own forces, to 0.045 eV/Å unless a doubt says otherwise, by our optimiser, in which a learned potential only chooses the next point. Each energy is then a single point from a fresh start, with its total moment held at a whole number. Where a closed shell on a slab had orbitals that polarise easily, or a narrow gap, a start with opposed moments was tried too, and a triplet if that won, if the gap was narrow or, in r²SCAN+rVV10, if one atom had filled and empty levels close together. A molecule with a small gap was tried at other total moments. Other methods began from r²SCAN+rVV10's moments, and on a slab kept an open shell's total. The lowest state is given, and that search can miss a lower one. The values in HSE06-D3(BJ), rev-vdW-DF2 and RPBE are such single points on r²SCAN+rVV10's structures, and not those methods' own minima or saddles. RPBE has no dispersion term, so can put a state that dispersion binds, as it does a large adsorbed molecule, far too high. Short launches in RPBE start each run, seed its spins, and print the charges of r²SCAN+rVV10's orbitals, which they then hold still. Their energies and forces, of which VASP can warn, aren't used. HSE06's exact exchange is on VASP's coarser grid (PRECFOCK = Fast), which by an estimate puts about 1% of such cases off by 0.02 to 0.05 eV, or over 10% of a small value.", "search": "Paths were searched with the potential PET-MAD (PET-MAD-S 1.6, learned from r²SCAN without spin), with D3(BJ) added. From 1 choice of reacting atoms it relaxed 179 poses with the bonds half made, tried to climb from 26 of them to saddles, and drove the bonds from 16 other starts, and found 40 paths, repeats included. 8 of the lowest paths were then tried in DFT. The record gives one that runs downhill from the gas if there is one, and otherwise the lowest, preferring those without side reactions. Each saddle has a negative curvature in DFT, and was followed down on both sides. A lower path, or another reaction altogether, may exist. Any barrier between the gas and the path's start wasn't searched for in DFT. Beside those counts, a second search from 40 new starts, with another learned potential, offered DFT two further paths. The lowest product was also sought by a second search, from new starts.", "clusters": "A value “on a cluster” is the slab's in HSE06-D3(BJ), plus the named method's less HSE06-D3(BJ)'s on H13FGe4O2, which is cut from each structure around the reacting atoms, with H on its 9 cut bonds. A gas is its own cluster. Those runs are PySCF's, all-electron and scalar-relativistic (X2C), with density fitting and no counterpoise correction. The functionals are in x2c-TZVPPall with added diffuse functions, and the VV10 and rVV10 terms are evaluated on densities that were converged without them. CCSD(T) is on restricted Hartree–Fock orbitals in x2c-TZVPPall, with a frozen core, and without the empty natural orbitals that MP2 and HSE06 hardly fill. MP2 adds those orbitals and the step to x2c-QZVPPall with diffuse functions, without extrapolating. Whatever the cluster leaves out, such as most of a molecule's binding by dispersion, stays the hybrid's. As a test of the cut, the change from r²SCAN+rVV10 to HSE06-D3(BJ) in the barrier differs by 0.01 eV between cluster and slab, or 4% of that value. In six steps of deposition, ωB97M-V's values on a cluster lay a mean 0.07 eV (6%) from its values on the whole slab in our DFT code, mostly binding more, and 0.19 eV (25%) for one adsorption.", "zero_point_terms": "They are harmonic, from the vibrations of 11 atoms at and around the reacting bonds, with all the others held. DFT's are from central differences of 0.03 Å, which soften the turning of an X–H, so that a free H₂'s or HF's reads up to about 200i cm⁻¹. "}, "known_errors": ["Where 17 saddles from the same search were set against experiments, mostly for small molecules on silicon and metals, r²SCAN+rVV10's energy from the gas was off by 0.38 eV on average (70% of their mean size), and too low in 16. Against seven measured activation energies of eliminations from silanes, halodisilanes and germanes in the gas, r²SCAN+rVV10 with zero-point terms was off by 0.18 eV on average (8%), and missed our mark on the changes between like reactions (0.28 eV off, or about 100% of their mean size). On those molecules ωB97M-V (7%) and CCSD(T) (5%) met our marks. The highest step of one atom's removal didn't predict the measured activation energies of eight whole etches of Si and SiO₂, and missed our mark. Three of those, all by halogens or their atoms, had a stage for which no path to a stable product was found, and the other five were off by 0.8 eV on average (about 80%). These checks, and any counts of repeated searches, are from calculations in our DFT code, another code. The quickest 26 of 28 steps that were searched afresh in both codes had the same sort of outcome, though in one a search found only a part of the path. Their r²SCAN+rVV10 barriers and other energies differed by a mean 0.018 eV (under 2%), and by at most 0.05 eV but for two reaction energies (0.13 and 0.28 eV), whose searches probably found different products. The other 2 weren't compared.", "In a random 44 steps with a whole barrier, a harder search from another seed moved that by a mean 0.04 eV (3%), and lowered no highest saddle by over 0.05 eV, but in two it found only a barrier 0.3 or 0.5 eV (5 or 48%) higher. Of eight with a partial or stray path, it lowered one by 1.05 eV (75% of those barriers' mean). Of 11 with no barrier, it gave a saddle in one. ", "Energies are electronic ones, extrapolated to no smearing, with no zero-point, thermal or entropy terms and no spin–orbit coupling. They hold for this slab and coverage, and the slab's size wasn't varied for this case."], "reacting_bonds": {"mechanism_searched": "The reacting Ge atom gains OH, and the F atom from which it parts gains H. The proton goes by way of a second H₂O, which takes it and gives up one of its own.", "site_and_mechanism": "by a relay", "bonds_to_form": ["Ge49–O81", "O84–H82", "F73–H85"], "bonds_to_break": ["O81–H82", "O84–H85", "Ge49–F73"]}, "outcome": "Two saddles were found on the path. The step's largest rise is from the adsorbed complex to the products apart.", "values": [{"quantity": "barrier", "definition": "The energy of saddle 2 less that of the adsorbed complex. It's the path's largest rise from a minimum to a later saddle. The path itself starts 0.09 eV above the latter, and no barrier between those two was calculated.", "eV": {"r²SCAN+rVV10": 0.31, "CCSD(T) on a cluster": 0.5, "HSE06-D3(BJ)": 0.36, "rev-vdW-DF2": 0.22, "RPBE": 0.19, "ωB97M-V on a cluster": 0.44}, "agreement": "The slab's 3 methods with dispersion span 0.14 eV, or 45% of r²SCAN+rVV10's value.", "zero_point_term_to_add_eV": {"r²SCAN+rVV10": -0.04}}, {"quantity": "saddle's energy from the gas", "definition": "The energy of saddle 2 less that of the reactants apart. It's negative where the saddle lies below the gas's level.", "eV": {"r²SCAN+rVV10": -1.24, "CCSD(T) on a cluster": -0.79, "HSE06-D3(BJ)": -0.97, "rev-vdW-DF2": -1.15, "RPBE": -0.15, "ωB97M-V on a cluster": -0.92}, "agreement": "The slab's 3 methods with dispersion agree on the sign, and span 0.27 eV, or 22% of r²SCAN+rVV10's value. RPBE, without dispersion, has the same sign as r²SCAN+rVV10.", "zero_point_term_to_add_eV": {"r²SCAN+rVV10": 0.16}}, {"quantity": "reverse barrier", "definition": "The energy of saddle 2 less that of the path's end. It's the largest such rise on the way back from the path's end.", "eV": {"r²SCAN+rVV10": 0.12, "CCSD(T) on a cluster": 0.27, "HSE06-D3(BJ)": 0.19, "rev-vdW-DF2": 0.07, "RPBE": 0.15, "ωB97M-V on a cluster": 0.2}, "agreement": "The slab's 3 methods with dispersion span 0.12 eV, or 100% of r²SCAN+rVV10's value.", "zero_point_term_to_add_eV": {"r²SCAN+rVV10": 0.01}}, {"quantity": "largest rise", "definition": "Each method's own largest rise from one state to a later one, between the reactants and the products, among the states that it calculated. In r²SCAN+rVV10 it's from the adsorbed complex to the products apart.", "eV": {"r²SCAN+rVV10": 1.71, "CCSD(T) on a cluster": 1.4, "HSE06-D3(BJ)": 1.46, "rev-vdW-DF2": 1.52, "RPBE": 0.57, "ωB97M-V on a cluster": 1.52}, "agreement": "The slab's 3 methods with dispersion span 0.25 eV, or 15% of r²SCAN+rVV10's value.", "zero_point_term_to_add_eV": {"r²SCAN+rVV10": -0.24}}, {"quantity": "adsorption energy", "definition": "The energy of the adsorbed complex less that of the reactants apart. It's negative where the gas binds, before it reacts. Only places near the reacting sites were searched.", "eV": {"r²SCAN+rVV10": -1.55, "CCSD(T) on a cluster": -1.29, "HSE06-D3(BJ)": -1.33, "rev-vdW-DF2": -1.37, "RPBE": -0.34, "ωB97M-V on a cluster": -1.36}, "agreement": "The slab's 3 methods with dispersion agree on the sign, and span 0.22 eV, or 14% of r²SCAN+rVV10's value. RPBE, without dispersion, has the same sign as r²SCAN+rVV10.", "zero_point_term_to_add_eV": {"r²SCAN+rVV10": 0.21}}, {"quantity": "reaction energy", "definition": "The energy of the products apart less that of the reactants apart. It's negative where the step releases energy. The surface after was relaxed from this path's end, and may not be in its lowest form.", "eV": {"r²SCAN+rVV10": 0.16, "CCSD(T) on a cluster": 0.11, "HSE06-D3(BJ)": 0.13, "rev-vdW-DF2": 0.15, "RPBE": 0.21, "ωB97M-V on a cluster": 0.16}, "agreement": "The slab's 3 methods with dispersion agree on the sign, and span 0.03 eV, or 19% of r²SCAN+rVV10's value. RPBE, without dispersion, has the same sign as r²SCAN+rVV10.", "zero_point_term_to_add_eV": {"r²SCAN+rVV10": -0.03}}, {"quantity": "reaction energy before anything leaves", "definition": "The energy of the path's end less that of the reactants apart.", "eV": {"r²SCAN+rVV10": -1.36, "CCSD(T) on a cluster": -1.07, "HSE06-D3(BJ)": -1.16, "rev-vdW-DF2": -1.22, "RPBE": -0.29, "ωB97M-V on a cluster": -1.12}, "agreement": "The slab's 3 methods with dispersion agree on the sign, and span 0.20 eV, or 15% of r²SCAN+rVV10's value. RPBE, without dispersion, has the same sign as r²SCAN+rVV10.", "zero_point_term_to_add_eV": {"r²SCAN+rVV10": 0.15}}, {"quantity": "desorption energy of what leaves", "definition": "The energy of the products apart less that of the path's end. It includes the surface's relaxation afterwards, and no barrier to it was searched for.", "eV": {"r²SCAN+rVV10": 1.52, "CCSD(T) on a cluster": 1.17, "HSE06-D3(BJ)": 1.29, "rev-vdW-DF2": 1.37, "RPBE": 0.51, "ωB97M-V on a cluster": 1.28}, "agreement": "The slab's 3 methods with dispersion agree on the sign, and span 0.23 eV, or 15% of r²SCAN+rVV10's value. RPBE, without dispersion, has the same sign as r²SCAN+rVV10.", "zero_point_term_to_add_eV": {"r²SCAN+rVV10": -0.18}}], "rate_constants": {"about": "log₁₀ of rates in s⁻¹ over one saddle at one site, by harmonic transition-state theory. Each takes its method's energies, and r²SCAN+rVV10's quantum vibrations of the atoms that the zero-point terms cover, with those under 50 cm⁻¹ raised to that. The spread is that of the methods with dispersion. It isn't the whole error, since tunnelling, other paths, anharmonic motion and the other atoms' entropy are left out. None is given where a barrier is too low for the theory, or from a molecule that the method binds by under 3kT. They haven't been checked against measurements, and aren't rates of growth or etching.", "tables": [{"of": "From the adsorbed complex over saddle 2. The molecule can desorb instead, so this doesn't rank gases by how readily they react. The products lie above this saddle, so the whole step can be far slower.", "rates": [{"celsius": 25, "log10_per_second": {"r²SCAN+rVV10": 7.6, "CCSD(T) on a cluster": 4.5, "HSE06-D3(BJ)": 6.7, "rev-vdW-DF2": 9.1, "RPBE": 9.6, "ωB97M-V on a cluster": 5.3}, "spread_in_decades": 4.6}, {"celsius": 250, "log10_per_second": {"r²SCAN+rVV10": 9.4, "CCSD(T) on a cluster": 7.6, "HSE06-D3(BJ)": 8.9, "rev-vdW-DF2": 10.3, "RPBE": 10.5, "ωB97M-V on a cluster": 8.1}, "spread_in_decades": 2.7}, {"celsius": 600, "log10_per_second": {"r²SCAN+rVV10": 10.2, "CCSD(T) on a cluster": 9.2, "HSE06-D3(BJ)": 9.9, "rev-vdW-DF2": 10.8, "RPBE": null, "ωB97M-V on a cluster": 9.5}, "spread_in_decades": 1.6}]}, {"of": "Backwards from the path's end over saddle 2. The molecule can desorb instead, so this doesn't rank gases by how readily they react.", "rates": [{"celsius": 25, "log10_per_second": {"r²SCAN+rVV10": 9.5, "CCSD(T) on a cluster": 7.0, "HSE06-D3(BJ)": 8.4, "rev-vdW-DF2": 10.3, "RPBE": 9.1, "ωB97M-V on a cluster": 8.1}, "spread_in_decades": 3.3}, {"celsius": 250, "log10_per_second": {"r²SCAN+rVV10": 10.4, "CCSD(T) on a cluster": 9.0, "HSE06-D3(BJ)": 9.8, "rev-vdW-DF2": 10.9, "RPBE": 10.2, "ωB97M-V on a cluster": 9.6}, "spread_in_decades": 1.9}, {"celsius": 600, "log10_per_second": {"r²SCAN+rVV10": 10.8, "CCSD(T) on a cluster": 10.0, "HSE06-D3(BJ)": 10.4, "rev-vdW-DF2": 11.1, "RPBE": 10.7, "ωB97M-V on a cluster": 10.3}, "spread_in_decades": 1.1}]}]}, "notes": ["A separate search over sites and conformers found no product of this equation alone that lies more than 0.05 eV below this path's."], "states": {"about": "All of these are r²SCAN+rVV10's, unless a key names another method. An atom's number is its place in the cell, and a bonded neighbour is any atom within about 1.3 times the sum of the covalent radii, which at a saddle can be a mere contact. Energies count from the surface before the step, with any arriving gas far away. An imaginary wavenumber is from DFT's curvature along a direction that the optimiser's model gave, so its size is roughly a lower limit. Stiff vibrations are the harmonic ones above 1300 cm⁻¹, of the atoms around the reacting bonds alone. A slab's gap and edges are those of the whole thin slab at its k-points, surface states and underside included, so they aren't the material's own. Those points omit Γ, so they can overstate even the slab's gap, and serve only to compare states. Where a molecule has no bound empty level, its LUMO is a state of its box. The dipole is the whole cell's, and is positive where its positive end is on top. Bader's charges are left out where their basins were doubtful, and on a slab with covalent bonds between like atoms, where their signs can mislead. Hirshfeld's are on another scale, and are usually several times smaller. ", "in_order": [{"state": "the surface before the step", "is": "a minimum", "lengths_Å": {"Ge49–F73": 1.74}, "bonded_neighbours_Å": {"Ge49": "F73 1.74, Ge42 2.44, Ge41 2.44, Ge52 2.52", "F73": "Ge49 1.74"}, "hirshfeld_charges_e": {"Ge49": 0.21, "F73": -0.22}, "gap_eV": {"r²SCAN+rVV10": 1.36, "HSE06-D3(BJ)": 1.75}, "band_edges_from_the_vacuum_eV": {"r²SCAN+rVV10": {"highest_filled": -7.3, "lowest_empty": -5.94}, "HSE06-D3(BJ)": {"highest_filled": -7.59, "lowest_empty": -5.84}}, "dipole_e_Å": -1.77}, {"state": "the first arriving gas", "is": "a molecule of H₂O", "lengths_Å": {"O81–H82": 0.96}, "stiff_vibrations_per_cm": [1629, 3778, 3882], "bonded_neighbours_Å": {"O81": "H82 0.96, H83 0.96", "H82": "O81 0.96"}, "hirshfeld_charges_e": {"O81": -0.31, "H82": 0.15}, "homo_lumo_gap_eV": {"r²SCAN+rVV10": 7.19, "HSE06-D3(BJ)": 7.95}}, {"state": "the second arriving gas", "is": "a molecule of H₂O", "lengths_Å": {"O84–H85": 0.96}, "stiff_vibrations_per_cm": [1629, 3778, 3882], "bonded_neighbours_Å": {"O84": "H85 0.96, H86 0.96", "H85": "O84 0.96"}, "hirshfeld_charges_e": {"O84": -0.31, "H85": 0.15}, "homo_lumo_gap_eV": {"r²SCAN+rVV10": 7.19, "HSE06-D3(BJ)": 7.95}}, {"state": "the adsorbed complex", "is": "a minimum off the path, the lowest that was found with the gas whole, which may lie at another site", "energy_eV": -1.55, "lengths_Å": {"O84–H82": 1.68, "O81–H82": 0.99, "O84–H85": 0.97, "H86–F77": 1.84, "H85–F80": 1.84}, "stiff_vibrations_per_cm": [1637, 1681, 3209, 3620, 3677, 3746], "bonded_neighbours_Å": {"F77": "Ge53 1.77", "F80": "Ge56 1.77", "O81": "H83 0.97, H82 0.99", "H82": "O81 0.99", "O84": "H85 0.97, H86 0.97", "H85": "O84 0.97", "H86": "O84 0.97"}, "hirshfeld_charges_e": {"F77": -0.2, "F80": -0.2, "O81": -0.25, "H82": 0.1, "O84": -0.24, "H85": 0.13, "H86": 0.13}, "gap_eV": {"r²SCAN+rVV10": 1.37, "HSE06-D3(BJ)": 1.75}, "dipole_e_Å": -1.39}, {"state": "the path's start", "is": "a minimum", "energy_eV": -1.46, "lengths_Å": {"Ge49–O81": 2.69, "O84–H82": 2.09, "F73–H85": 2.67, "O81–H82": 0.98, "O84–H85": 0.97, "Ge49–F73": 1.75}}, {"state": "saddle 1", "is": "a saddle", "energy_eV": -1.24, "lengths_Å": {"Ge49–O81": 2.08, "O84–H82": 1.51, "F73–H85": 2.31, "O81–H82": 1.03, "O84–H85": 0.97, "Ge49–F73": 1.81}, "angles_deg": {"H82–O81–Ge49": 112, "F73–Ge49–O81": 82, "O81–H82–O84": 171, "H85–O84–H82": 109, "O84–H85–F73": 111, "Ge49–F73–H85": 125}, "stiff_vibrations_per_cm": [1571, 1624, 2529, 3698, 3703, 3793], "bonded_neighbours_Å": {"Ge49": "F73 1.81, O81 2.08, Ge41 2.43, Ge42 2.48, Ge52 2.60", "F73": "Ge49 1.81", "O81": "H83 0.97, H82 1.03, Ge49 2.08", "H82": "O81 1.03", "O84": "H86 0.97, H85 0.97", "H85": "O84 0.97"}, "hirshfeld_charges_e": {"Ge49": 0.24, "F73": -0.24, "O81": -0.2, "H82": 0.12, "O84": -0.2, "H85": 0.16}, "gap_eV": {"r²SCAN+rVV10": 1.28, "HSE06-D3(BJ)": 1.66}, "dipole_e_Å": -1.16}, {"state": "intermediate 1", "is": "a minimum", "energy_eV": -1.38, "lengths_Å": {"Ge49–O81": 1.91, "O84–H82": 1.34, "F73–H85": 2.43, "O81–H82": 1.11, "O84–H85": 0.97, "Ge49–F73": 1.86}}, {"state": "saddle 2", "is": "a saddle", "energy_eV": -1.24, "lengths_Å": {"Ge49–O81": 1.83, "O84–H82": 1.02, "F73–H85": 1.32, "O81–H82": 1.58, "O84–H85": 1.09, "Ge49–F73": 2.16}, "angles_deg": {"H82–O81–Ge49": 114, "F73–Ge49–O81": 82, "O81–H82–O84": 149, "H85–O84–H82": 95, "O84–H85–F73": 159, "Ge49–F73–H85": 106}, "stiff_vibrations_per_cm": [1342, 1565, 1686, 1996, 2920, 3551, 3658], "bonded_neighbours_Å": {"Ge49": "O81 1.83, F73 2.16, Ge41 2.43, Ge42 2.44, Ge52 2.58", "F73": "Ge49 2.16", "O81": "H83 0.97, Ge49 1.83", "H82": "O84 1.02", "O84": "H86 0.98, H82 1.02, H85 1.09", "H85": "O84 1.09"}, "hirshfeld_charges_e": {"Ge49": 0.22, "F73": -0.24, "O81": -0.25, "H82": 0.15, "O84": -0.12, "H85": 0.12}, "gap_eV": {"r²SCAN+rVV10": 1.35, "HSE06-D3(BJ)": 1.73}, "dipole_e_Å": -1.18}, {"state": "the path's end", "is": "a minimum", "energy_eV": -1.36, "lengths_Å": {"Ge49–O81": 1.81, "O84–H82": 0.98, "F73–H85": 1.05, "O81–H82": 1.78, "O84–H85": 1.34, "Ge49–F73": 2.84}, "stiff_vibrations_per_cm": [1398, 1620, 1915, 3447, 3710, 3729], "bonded_neighbours_Å": {"Ge49": "O81 1.81, Ge41 2.44, Ge42 2.44, Ge52 2.49", "F73": "H85 1.05", "O81": "H83 0.97, Ge49 1.81", "H82": "O84 0.98", "O84": "H86 0.97, H82 0.98", "H85": "F73 1.05"}, "hirshfeld_charges_e": {"Ge49": 0.19, "F73": -0.21, "O81": -0.26, "H82": 0.14, "O84": -0.18, "H85": 0.11}, "gap_eV": {"r²SCAN+rVV10": 1.36, "HSE06-D3(BJ)": 1.75}, "dipole_e_Å": -1.31}, {"state": "the surface after the step", "is": "a minimum", "lengths_Å": {"Ge49–O81": 1.77}, "stiff_vibrations_per_cm": [3768], "bonded_neighbours_Å": {"Ge49": "O81 1.77, Ge41 2.45, Ge42 2.45, Ge52 2.51", "O81": "H83 0.97, Ge49 1.77"}, "hirshfeld_charges_e": {"Ge49": 0.2, "O81": -0.28}, "gap_eV": {"r²SCAN+rVV10": 1.35, "HSE06-D3(BJ)": 1.74}, "band_edges_from_the_vacuum_eV": {"r²SCAN+rVV10": {"highest_filled": -6.91, "lowest_empty": -5.56}, "HSE06-D3(BJ)": {"highest_filled": -7.2, "lowest_empty": -5.46}}, "dipole_e_Å": -1.5}, {"state": "the first leaving gas", "is": "a molecule of HF", "lengths_Å": {"F73–H85": 0.92}, "stiff_vibrations_per_cm": [4055], "bonded_neighbours_Å": {"F73": "H85 0.92", "H85": "F73 0.92"}, "hirshfeld_charges_e": {"F73": -0.22, "H85": 0.22}, "homo_lumo_gap_eV": {"r²SCAN+rVV10": 9.72, "HSE06-D3(BJ)": 10.73}}, {"state": "the second leaving gas", "is": "a molecule of H₂O", "lengths_Å": {"O84–H82": 0.96}, "stiff_vibrations_per_cm": [1630, 3778, 3882], "bonded_neighbours_Å": {"H82": "O84 0.96", "O84": "H82 0.96, H86 0.96"}, "hirshfeld_charges_e": {"H82": 0.15, "O84": -0.31}, "homo_lumo_gap_eV": {"r²SCAN+rVV10": 7.2, "HSE06-D3(BJ)": 7.96}}]}, "structures": {"about": "Positions in Å of the reacting groups and the atoms that hold them, with the vacuum along +z. The minima and saddles are r²SCAN+rVV10's. The slab is periodic in its plane, so two bonded atoms may be printed a cell apart.", "the path's start": "Ge41 4.26 4.22 14.10; Ge42 7.13 7.01 14.00; Ge49 6.17 5.18 15.30; Ge52 7.94 3.39 15.28; F73 5.90 5.98 16.84; O81 5.21 3.36 17.03; H82 4.54 3.99 17.36; H83 5.72 3.06 17.80; O84 3.11 5.40 16.79; H85 3.27 6.32 17.07; H86 2.20 5.22 17.07", "saddle 1": "Ge41 4.28 4.19 13.97; Ge42 7.12 6.99 14.03; Ge49 5.96 5.25 15.36; Ge52 7.86 3.48 15.27; F73 5.06 6.55 16.24; O81 5.53 4.20 17.10; H82 4.77 4.64 17.64; H83 6.28 3.94 17.66; O84 3.55 5.30 18.23; H85 3.45 6.17 17.84; H86 2.76 4.79 17.99", "saddle 2": "Ge41 4.31 4.17 13.94; Ge42 7.12 7.04 14.06; Ge49 5.98 5.28 15.31; Ge52 7.84 3.49 15.21; F73 4.33 6.64 15.67; O81 5.93 5.16 17.13; H82 4.47 5.28 17.74; H83 6.61 4.55 17.46; O84 3.51 5.60 17.64; H85 3.70 6.18 16.74; H86 2.99 4.80 17.42", "the path's end": "Ge41 4.32 4.20 14.00; Ge42 7.12 7.01 14.07; Ge49 6.19 5.10 15.27; Ge52 7.96 3.36 15.18; F73 4.01 6.89 15.58; O81 5.94 5.22 17.06; H82 4.28 5.35 17.69; H83 6.62 4.70 17.51; O84 3.38 5.72 17.55; H85 3.65 6.43 16.45; H86 2.79 4.95 17.44"}, "run_times": ["search for the step's paths with the learned potential PET-MAD and D3(BJ) (86 atoms): 2,793 s on 16 vCPUs (AMD EPYC).", "starts for a second search with the learned potential PET-MAD and D3(BJ) (86 atoms): 163 s on 8 vCPUs (Intel Xeon).", "searches for saddles and their ends with a learned potential, and not DFT (86 atoms): 96 s on one shared H100.", "single points on a second search's paths with the learned potential PET-MAD and D3(BJ) (86 atoms): 68 s on 4 vCPUs (Intel Xeon).", "search for the lowest product with the learned potential PET-MAD and D3(BJ), 2 runs (83 to 86 atoms): 183 to 198 s each on 16 vCPUs (AMD EPYC).", "first guesses at the step's saddles with the learned potential PET-MAD and D3(BJ) (83 atoms): 264 s on 16 vCPUs (AMD EPYC).", "relaxations with a learned potential, and not DFT (81 atoms): 24 s on one shared H100.", "checks of the proposed structures with the learned potential PET-MAD and D3(BJ) (83 atoms): 26 s on 8 vCPUs (AMD EPYC).", "single points of a molecule or a capped cluster in HSE06-D3(BJ), ωB97M-V, r²SCAN+rVV10, in a triple-zeta basis, in PySCF, 9 runs (2 to 20 atoms): 8 to 243 s each on 8 vCPUs (AMD EPYC, Intel Xeon).", "CCSD(T) of a molecule or a capped cluster in a triple-zeta basis, with MP2 in a quadruple-zeta one, in PySCF, 6 runs (14 to 20 atoms): 483 to 3,894 s each on 16 vCPUs (AMD EPYC, Intel Xeon).", "CCSD(T) of a molecule or a capped cluster in a triple-zeta basis, with MP2 in a quadruple-zeta one, in PySCF, 3 runs (2 to 3 atoms): 6 to 8 s each on 8 vCPUs (AMD EPYC, Intel Xeon)."]}